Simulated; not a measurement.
{"formula": "Tl3PuBr2Cl6", "space_group": "C2/m", "property": "band gap", "method": {"name": "HSE06, without phonons or spin–orbit coupling", "program": "dft", "known_error": "We have no test on such magnets, and in our tests on four magnetic dioxides of actinides HSE06 missed the measured gap by 0.3 eV on average."}, "notes": ["The least direct gap is taken within one spin.", "Spin–orbit coupling, which is left out, may narrow or close this gap.", "In our tests on 202 insulators with thallium, it took 0.15 eV off the gap in the median, and up to 1.0.", "HSE06 with spin–orbit coupling isn't set up here for magnets.", "Coordinates of k are in the reciprocal axes of the conventional cell.", "The remaining notes are on the crystal's structure and ground state.", "A partly filled 5f shell has several states in r²SCAN, and a calculation can end in one that is up to 0.1 eV per atom above the lowest, with another gap and another ranking of the magnetic orders.", "r²SCAN+rVV10 can give a metal moments that are too large, or that the real one lacks, and can choose the wrong order."], "caution": "The crystal's structure or ground state is in some doubt; see the notes after the results.", "values": {"band_gap_eV": 0.1, "gap_type": "indirect", "valence_top_at": "zone-boundary point k = (1, 0, −0.5)", "conduction_bottom_at": "zone-boundary point k = (1, 0, 0)", "least_direct_gap_eV": 0.19, "least_direct_gap_at": "zone-boundary point k = (1, 0, 0)", "band_gap_with_spin_orbit_eV": null}, "structure": {"cell": {"a": 15.847, "b": 8.214, "c": 5.975, "beta": 92.71}, "sites": [["Tl", "2a", 0, 0, 0], ["Tl", "4f", 0.25, 0.25, 0.5], ["Pu", "2d", 0, 0.5, 0.5], ["Br", "4i", 0.1512, 0, 0.806], ["Cl", "4i", 0.361, 0, 0.243], ["Cl", "8j", 0.0696, 0.2666, 0.2635]], "relaxed_in": "r²SCAN+rVV10", "starting_structure": "a calculated one from the Alexandria database"}, "ground_state": {"method": "r²SCAN+rVV10", "program": "dft", "energy_above_hull_meV_per_atom": 90, "band_gap_eV": 0.0, "band_gap_with_spin_orbit_eV": 0.0, "magnetic_order": "ferromagnetic", "kind_of_order_is_decided_in_this_method": false}, "notes_on_the_results": {"notes": ["Both edges belong to the majority spin.", "The remaining notes are on the crystal's structure and ground state.", "The ground state's moments on plutonium are the spins alone, without the orbital moments that spin–orbit coupling brings. The real moments on plutonium, and their order, may be quite different, or they may vanish.", "The magnetic order is undecided, since the lowest states are too close to rank with confidence.", "A distortion to a lower symmetry strains the crystal by up to 1.1% and shifts atoms by up to 0.04 Å, which is averaged out in the structure that is given.", "The ground state's Fermi level lies about 0.4 eV above a gap of about 0.5 eV, with 1 electron between them for every 12 atoms. r²SCAN puts the filled 5f levels of plutonium too high and the empty ones too low, which can close a gap, and then makes its magnetic order unreliable. Such salts are usually insulators, so the real crystal may well have a gap."]}, "run_times": {"this_property": ["HSE06 single point with band energies, 3 runs (12 atoms, 45 k-points, spin-polarised): from 30 min (bands at 10 k-points) to 57 min (bands at 7 k-points) on 32 vCPUs (Intel Xeon), summing to 2.1 h.", "PBEsol+U single point, 2 runs (12 atoms, 8 k-points, spin-polarised): 19 s to 2.3 min each on 4 vCPUs (Intel Xeon).", "PBEsol+U search for the lowest filling of the orbitals (12 atoms, 8 k-points, spin-polarised, light settings): 2.5 min on 4 vCPUs (Intel Xeon).", "Together these used 68 vCPU-hours."]}}